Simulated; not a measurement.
{"formula": "CoSb2O3Cl2", "space_group": "P-1", "property": "effective masses", "method": {"name": "r²SCAN+U+rVV10 without spin–orbit coupling or phonons, as the bare bands' conductivity masses, averaged over each edge's carriers at 300 K", "program": "The DFT code and BoltzTraP2 26.3.1", "known_error": "We have no test on magnets, whose masses depend strongly on the functional and the U."}, "notes": ["A carrier's mass is the harmonic mean over directions.", "The distance to the next band is the least at one k-point, among the states within 0.1 eV of the edge.", "Spin–orbit coupling on its heavy atoms can change the masses markedly.", "The moments are held in their order, which a real crystal may have lost at 300 K. Another order, even of nearly the same energy, can halve or double a heavy mass.", "These masses can depend strongly on the U, and with the same U two codes differed by a quarter in one of our tests. Real carriers in such a crystal may hop as small polarons, which are left out.", "The remaining notes are on the crystal's structure and ground state.", "In our tests on oxides, the gap in r²SCAN with a U missed measured ones by 0.5 eV on average, and was about as often too wide as too narrow.", "r²SCAN+U+rVV10 can choose the wrong magnetic order, or give one to a crystal that really has none."], "caution": "Some of these results are doubtful; see the notes after them.", "structure": {"cell": {"a": 5.261, "b": 7.364, "c": 7.969, "alpha": 90.9, "beta": 81.94, "gamma": 79.44}, "sites": [["Co", "2i", 0.0201, 0.4836, 0.2885], ["Sb", "2i", 0.3931, 0.7138, 0.9829], ["Sb", "2i", 0.4278, 0.7237, 0.5367], ["O", "2i", 0.2649, 0.4912, 0.4718], ["O", "2i", 0.2733, 0.6517, 0.7662], ["O", "2i", 0.2823, 0.4831, 0.081], ["Cl", "2i", 0.1556, 0.2035, 0.7629], ["Cl", "2i", 0.2564, 0.1371, 0.285]], "relaxed_in": "r²SCAN+U+rVV10 (U = 2.3 eV on Co)", "starting_structure": "a calculated one from the Open Quantum Materials Database"}, "values": {"electron_mass_mₑ": 0.83, "electron_masses_by_direction_mₑ": {"at 17° from [10−1]": 0.41, "at 7° from [101]": 0.92, "at 2° from the normal to the ac plane": 10}, "electron_mass_within_layers_mₑ": 0.57, "electron_density_of_states_mass_mₑ": 1.3, "effective_density_of_conduction_states_at_300_K_per_cm3": 3.5e+19, "distance_to_the_next_conduction_band_of_its_spin_eV": 0.04, "hole_mass_mₑ": 2.2, "hole_masses_by_direction_mₑ": {"at 23° from [10−1]": 1.1, "at 10° from [1−11]": 3.3, "at 24° from [011]": 6.2}, "hole_mass_within_layers_mₑ": 1.7, "hole_density_of_states_mass_mₑ": 4.1, "effective_density_of_valence_states_at_300_K_per_cm3": 2.1e+20, "distance_to_the_next_valence_band_of_its_spin_eV": 0.0}, "ground_state": {"method": "r²SCAN+U+rVV10", "program": "dft", "energy_above_hull_meV_per_atom": 0, "magnetic_order": "antiferromagnetic"}, "notes_on_the_results": {"notes": ["HSE06 puts a band edge in another valley, so the masses may differ from these.", "The magnetic cell is twice as large as the crystal's primitive cell. That folds the bands, so the next band can be the same one, brought from another wavevector."]}, "run_times": {"this_property": ["r²SCAN+U+rVV10 single point with band energies, 6 runs (32 atoms, 72 k-points, spin-polarised): from 63 s (bands at 50 k-points) to 8.8 min (bands at 320 k-points) on 16 vCPUs, summing to 19 min.", "BoltzTraP2, band interpolation and Boltzmann transport (32 atoms, 20 bands, 666 irreducible k-points): 34 s on 4 vCPUs (Intel Xeon).", "Together these used 5.1 vCPU-hours."]}}